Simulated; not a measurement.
{"pair": "Ar–Sr", "atomic_numbers": [18, 38], "series": ["Short-range repulsion between Ar and another atom", "Short-range repulsion between Sr and another atom"], "about": "The energy of two neutral atoms as they're pushed together, over that of the separate atoms in the same method. It sets how an ion scatters and slows in plasma etching, sputtering and implantation. Each value is that of the lowest electronic state found with the nuclei at rest. A real collision can be too fast to stay in that state, and can eject electrons, and in a solid the neighbours change the last few eV.", "method": "All-electron calculations in PySCF, spin-unrestricted, with scalar relativity (spin-free X2C), Gaussian nuclei, density fitting and no spin–orbit coupling. The basis is Dyall's uncontracted all-electron triple-zeta one, to which we added even-tempered diffuse functions, and d and f functions in its gaps. It has no counterpoise correction. Of the functionals, r²SCAN is the main one, and only ωB97M-V has a term for dispersion.", "search": "At each distance r²SCAN searched the spins and the numbers of filled σ, π, δ and φ orbitals, in the like double-zeta basis, with real orbitals and the symmetry C2v. It moved one electron at a time, tried the neighbouring distances' configurations and orbitals, and tried opposite spins on the two atoms. The other methods ranked up to twelve of its configurations within 2 eV of its lowest, in that basis. Its own lowest few and each of theirs were then run in the triple-zeta basis, where each method gives its lowest. They all start from r²SCAN's orbitals, so they can miss a state that it puts higher or lacks, as where Hartree–Fock would part the two spins further, or slide into another of the same symmetry. No solution's stability was tested, so one may be a saddle point, and too high. For each free atom, up to eight within 2 eV were run in every method. A d-block atom was also run from every high-spin filling of its s and d orbitals, and of their hybrids. Under about 100 eV, Hartree–Fock then made a like search of its own for the pair, and gives the lower of its two results. MP2 and CCSD(T) weren't run on that search's states.", "correlated_methods": "CCSD(T) is unrestricted MP2 in the triple-zeta basis, plus the difference between CCSD(T) and MP2 in the double-zeta one, without its highest empty orbitals. For the pair it's the lowest over the configurations that are lowest in r²SCAN, ωB97M-V or MP2. A run with an amplitude over 0.6 has broken down, and isn't counted, for the pair or for an atom. CCSD(T) also needs the same Hartree–Fock determinant in both bases. So under 100 eV it isn't given where a jump in the difference between their MP2 correlation energies suggests otherwise, as at about 0.2% of points. MP2 and CCSD(T) correlate the outer 28 of the 56 electrons, and are given only at distances where a gap still lies between those and the rest. In MP2 tests of four heavy pairs that freeze shallow shells, that raised the repulsion by up to 4% at 20 to 110 eV, and by up to 16% at a few eV.", "formulas": "ZBL, Kr–C and Molière aren't calculations of this pair. They're the general screened Coulomb formulas that simulators of sputtering and implantation use, with the last two on Firsov's screening length, as in SDTrimSP's manual (Mutzke et al., report IPP 2019-02).", "numerical_checks": "A sample of 89 pairs was searched again, about twice as widely. Atoms with open d shells are the hardest to search, and there is one such atom in 39 of those pairs, and two in 14. Of the sample's 1845 distances, the second search was over 0.05 eV lower at 5 (at worst by 0.08 eV, for Mg–La at 2.2 Å, or 4% of its energy of 2.11 eV), and the first at 4 (at worst by 0.12 eV, for Br–Zr at 2 Å, or 7.1% of its energy of -1.67 eV). At 24 test geometries of 12 pairs, a much finer grid, exact integrals on the same density, and dropping fewer nearly dependent functions each moved r²SCAN's repulsion by at most 0.004 eV, and at most 0.7%.", "lab_check": "This sort of pair hasn't been checked against measurements, which we have only for pairs of noble gases. Pairs of noble gases missed our check against 26 curves of 14 pairs, which were fitted to the scattering of fast beams between 1954 and 1974, and mostly come from one review (Leonas, Sov. Phys. Usp. 15, 266 (1973)). At the middles of those curves, from 0.4 to 78 eV, r²SCAN's closest approach is off by a mean 5.4% (the mark was 5%, the signed mean is +3.7% and the worst 13%), CCSD(T)'s by 5.4% and the ZBL formula's by 9.7%. In its changes between pairs, of a mean 0.61 Å, r²SCAN is off by 21% (the mark was a third), with the right sign in 219 of the 222 over 0.1 Å.", "doubts": ["Some of these results are doubtful; see the notes after them."], "free_atoms_in_r²SCAN": {"Ar": {"spin": 0, "highest_filled_level_eV": -10.71}, "Sr": {"spin": 0, "highest_filled_level_eV": -3.58}}, "energies_eV": [{"distance_Å": 0.25, "r²SCAN": 7539.6, "LDA": 7522.3, "PBE0": 7536.6, "ωB97M-V": 7541.5, "Hartree–Fock": 7550.5, "ZBL": 7499.4, "Kr–C": 7505.1, "Molière": 7452.7}, {"distance_Å": 0.3, "r²SCAN": 4934.1, "LDA": 4919.3, "PBE0": 4931.6, "ωB97M-V": 4935.9, "Hartree–Fock": 4943.5, "ZBL": 4892.5, "Kr–C": 4942.3, "Molière": 5062.5}, {"distance_Å": 0.35, "r²SCAN": 3427.2, "LDA": 3413.9, "PBE0": 3425.2, "ωB97M-V": 3429.0, "Hartree–Fock": 3436.8, "ZBL": 3329.3, "Kr–C": 3387.7, "Molière": 3599.8}, {"distance_Å": 0.4, "r²SCAN": 2470.3, "LDA": 2458.5, "PBE0": 2469.3, "ωB97M-V": 2472.7, "Hartree–Fock": 2482.7, "MP2": 2478.2, "CCSD(T)": 2479.3, "ZBL": 2341.6, "Kr–C": 2394.0, "Molière": 2644.5}, {"distance_Å": 0.45, "r²SCAN": 1763.5, "LDA": 1754.4, "PBE0": 1762.5, "ωB97M-V": 1765.1, "Hartree–Fock": 1771.7, "MP2": 1767.8, "CCSD(T)": 1768.8, "ZBL": 1691.2, "Kr–C": 1733.4, "Molière": 1989.2}, {"distance_Å": 0.5, "r²SCAN": 1284.3, "LDA": 1276.9, "PBE0": 1283.7, "ωB97M-V": 1286.0, "Hartree–Fock": 1291.4, "MP2": 1287.4, "CCSD(T)": 1288.4, "ZBL": 1248.5, "Kr–C": 1280.6, "Molière": 1522.9}, {"distance_Å": 0.6, "r²SCAN": 740.9, "LDA": 735.4, "PBE0": 740.9, "ωB97M-V": 742.8, "Hartree–Fock": 747.7, "MP2": 743.0, "CCSD(T)": 744.2, "ZBL": 716.2, "Kr–C": 733.8, "Molière": 926.3}, {"distance_Å": 0.7, "r²SCAN": 467.4, "LDA": 462.8, "PBE0": 467.6, "ωB97M-V": 469.2, "Hartree–Fock": 474.5, "MP2": 469.2, "CCSD(T)": 470.5, "ZBL": 432.9, "Kr–C": 442.5, "Molière": 582.9}, {"distance_Å": 0.8, "r²SCAN": 309.6, "LDA": 305.4, "PBE0": 309.7, "ωB97M-V": 311.2, "Hartree–Fock": 316.9, "MP2": 311.2, "CCSD(T)": 312.4, "ZBL": 271.9, "Kr–C": 277.4, "Molière": 375.3}, {"distance_Å": 0.9, "r²SCAN": 208.2, "LDA": 204.3, "PBE0": 208.2, "ωB97M-V": 209.5, "Hartree–Fock": 215.0, "MP2": 209.5, "CCSD(T)": 210.6, "ZBL": 176.0, "Kr–C": 179.1, "Molière": 245.7}, {"distance_Å": 1.0, "r²SCAN": 140.2, "LDA": 137.5, "PBE0": 140.5, "ωB97M-V": 142.0, "Hartree–Fock": 145.5, "MP2": 141.9, "CCSD(T)": 142.7, "ZBL": 116.7, "Kr–C": 118.3, "Molière": 162.9}, {"distance_Å": 1.1, "r²SCAN": 96.6, "LDA": 93.88, "PBE0": 96.77, "ωB97M-V": 97.97, "Hartree–Fock": 101.4, "MP2": 98.1, "CCSD(T)": 98.67, "ZBL": 78.98, "Kr–C": 79.58, "Molière": 109.1}, {"distance_Å": 1.2, "r²SCAN": 68.76, "LDA": 66.54, "PBE0": 68.94, "ωB97M-V": 70.08, "Hartree–Fock": 73.51, "MP2": 70.27, "CCSD(T)": 70.58, "ZBL": 54.42, "Kr–C": 54.26, "Molière": 73.72}, {"distance_Å": 1.3, "r²SCAN": 49.26, "LDA": 47.02, "PBE0": 49.19, "ωB97M-V": 50.01, "Hartree–Fock": 53.37, "MP2": 49.9, "CCSD(T)": 50.39, "ZBL": 38.11, "Kr–C": 37.4, "Molière": 50.15}, {"distance_Å": 1.4, "r²SCAN": 35.16, "LDA": 33.26, "PBE0": 35.11, "ωB97M-V": 35.83, "Hartree–Fock": 38.73, "MP2": 35.76, "CCSD(T)": 36.2, "ZBL": 27.09, "Kr–C": 26.0, "Molière": 34.32}, {"distance_Å": 1.5, "r²SCAN": 25.25, "LDA": 23.63, "PBE0": 25.21, "ωB97M-V": 25.83, "Hartree–Fock": 28.27, "MP2": 25.79, "CCSD(T)": 26.18, "ZBL": 19.52, "Kr–C": 18.21, "Molière": 23.6}, {"distance_Å": 1.6, "r²SCAN": 18.15, "LDA": 16.76, "PBE0": 18.12, "ωB97M-V": 18.64, "Hartree–Fock": 20.64, "MP2": 18.61, "CCSD(T)": 18.93, "ZBL": 14.24, "Kr–C": 12.82, "Molière": 16.31}, {"distance_Å": 1.8, "r²SCAN": 9.287, "LDA": 8.294, "PBE0": 9.28, "ωB97M-V": 9.618, "Hartree–Fock": 10.93, "MP2": 9.596, "CCSD(T)": 9.799, "ZBL": 7.84, "Kr–C": 6.45, "Molière": 7.873}, {"distance_Å": 2.0, "r²SCAN": 4.68, "LDA": 3.998, "PBE0": 4.709, "ωB97M-V": 4.911, "Hartree–Fock": 5.751, "MP2": 4.883, "CCSD(T)": 5.002, "ZBL": 4.488, "Kr–C": 3.291, "Molière": 3.848}, {"distance_Å": 2.2, "r²SCAN": 2.36, "LDA": 1.899, "PBE0": 2.412, "ωB97M-V": 2.523, "Hartree–Fock": 3.077, "MP2": 2.498, "CCSD(T)": 2.562, "ZBL": 2.652, "Kr–C": 1.698, "Molière": 1.9}, {"distance_Å": 2.4, "r²SCAN": 1.224, "LDA": 0.911, "PBE0": 1.286, "ωB97M-V": 1.34, "Hartree–Fock": 1.726, "MP2": 1.325, "CCSD(T)": 1.356, "ZBL": 1.608, "Kr–C": 0.884, "Molière": 0.946}, {"distance_Å": 2.6, "r²SCAN": 0.677, "LDA": 0.454, "PBE0": 0.737, "ωB97M-V": 0.758, "Hartree–Fock": 1.046, "MP2": 0.752, "CCSD(T)": 0.766, "ZBL": 0.994, "Kr–C": 0.463, "Molière": 0.474}, {"distance_Å": 2.8, "r²SCAN": 0.409, "LDA": 0.237, "PBE0": 0.458, "ωB97M-V": 0.462, "Hartree–Fock": 0.694, "MP2": 0.465, "CCSD(T)": 0.471, "ZBL": 0.625, "Kr–C": 0.244, "Molière": 0.239}, {"distance_Å": 3.0, "r²SCAN": 0.269, "LDA": 0.125, "PBE0": 0.303, "ωB97M-V": 0.299, "Hartree–Fock": 0.497, "MP2": 0.306, "CCSD(T)": 0.312, "ZBL": 0.397, "Kr–C": 0.129, "Molière": 0.121}, {"distance_Å": 3.25, "r²SCAN": 0.173, "LDA": 0.047, "PBE0": 0.188, "ωB97M-V": 0.178, "Hartree–Fock": 0.347, "MP2": 0.188, "CCSD(T)": 0.196, "ZBL": 0.229, "Kr–C": 0.059, "Molière": 0.052}, {"distance_Å": 3.5, "r²SCAN": 0.115, "LDA": 0.002, "PBE0": 0.114, "ωB97M-V": 0.101, "Hartree–Fock": 0.246, "MP2": 0.111, "CCSD(T)": 0.123, "ZBL": 0.133, "Kr–C": 0.027, "Molière": 0.023}, {"distance_Å": 3.75, "r²SCAN": 0.074, "LDA": -0.022, "PBE0": 0.065, "ωB97M-V": 0.05, "Hartree–Fock": 0.172, "MP2": 0.06, "CCSD(T)": 0.072, "ZBL": 0.078, "Kr–C": 0.012, "Molière": 0.01}, {"distance_Å": 4.0, "r²SCAN": 0.046, "LDA": -0.034, "PBE0": 0.033, "ωB97M-V": 0.019, "Hartree–Fock": 0.118, "MP2": 0.026, "CCSD(T)": 0.038, "ZBL": 0.046, "Kr–C": 0.006, "Molière": 0.004}], "closest_approach": {"about": "The turning point of a head-on collision with that energy in the centre-of-mass frame, by interpolating each method's energies.", "values": [{"energy_eV": 1, "distance_Å": {"r²SCAN": 2.466, "LDA": 2.374, "PBE0": 2.487, "ωB97M-V": 2.5, "Hartree–Fock": 2.62, "MP2": 2.496, "CCSD(T)": 2.503, "ZBL": 2.598, "Kr–C": 2.362, "Molière": 2.384}, "formulas'_errors_in_%_of_r²SCAN's_distance": {"ZBL": 5.4, "Kr–C": -4.2, "Molière": -3.3}, "of_the_methods_but_Hartree–Fock": {"spread_in_%_of_r²SCAN's_distance": 5.3, "against_ZBL": "all stop the atoms closer together"}}, {"energy_eV": 3, "distance_Å": {"r²SCAN": 2.129, "LDA": 2.077, "PBE0": 2.134, "ωB97M-V": 2.147, "Hartree–Fock": 2.208, "MP2": 2.144, "CCSD(T)": 2.152, "ZBL": 2.152, "Kr–C": 2.028, "Molière": 2.07}, "formulas'_errors_in_%_of_r²SCAN's_distance": {"ZBL": 1.1, "Kr–C": -4.8, "Molière": -2.8}, "of_the_methods_but_Hartree–Fock": {"spread_in_%_of_r²SCAN's_distance": 3.5, "against_ZBL": "all stop the atoms closer together"}}, {"energy_eV": 10, "distance_Å": {"r²SCAN": 1.778, "LDA": 1.747, "PBE0": 1.778, "ωB97M-V": 1.788, "Hartree–Fock": 1.828, "MP2": 1.788, "CCSD(T)": 1.794, "ZBL": 1.717, "Kr–C": 1.672, "Molière": 1.734}, "formulas'_errors_in_%_of_r²SCAN's_distance": {"ZBL": -3.4, "Kr–C": -6.0, "Molière": -2.5}, "of_the_methods_but_Hartree–Fock": {"spread_in_%_of_r²SCAN's_distance": 2.6, "against_ZBL": "all stop the atoms farther apart"}}, {"energy_eV": 30, "distance_Å": {"r²SCAN": 1.448, "LDA": 1.43, "PBE0": 1.447, "ωB97M-V": 1.454, "Hartree–Fock": 1.481, "MP2": 1.454, "CCSD(T)": 1.458, "ZBL": 1.37, "Kr–C": 1.36, "Molière": 1.436}, "formulas'_errors_in_%_of_r²SCAN's_distance": {"ZBL": -5.4, "Kr–C": -6.0, "Molière": -0.8}, "of_the_methods_but_Hartree–Fock": {"spread_in_%_of_r²SCAN's_distance": 1.9, "against_ZBL": "all stop the atoms farther apart"}}, {"energy_eV": 100, "distance_Å": {"r²SCAN": 1.09, "LDA": 1.083, "PBE0": 1.091, "ωB97M-V": 1.094, "Hartree–Fock": 1.104, "MP2": 1.095, "CCSD(T)": 1.096, "ZBL": 1.039, "Kr–C": 1.042, "Molière": 1.122}, "formulas'_errors_in_%_of_r²SCAN's_distance": {"ZBL": -4.7, "Kr–C": -4.4, "Molière": 2.9}, "of_the_methods_but_Hartree–Fock": {"spread_in_%_of_r²SCAN's_distance": 1.2, "against_ZBL": "all stop the atoms farther apart"}}, {"energy_eV": 300, "distance_Å": {"r²SCAN": 0.808, "LDA": 0.804, "PBE0": 0.808, "ωB97M-V": 0.809, "Hartree–Fock": 0.814, "MP2": 0.809, "CCSD(T)": 0.81, "ZBL": 0.778, "Kr–C": 0.783, "Molière": 0.852}, "formulas'_errors_in_%_of_r²SCAN's_distance": {"ZBL": -3.7, "Kr–C": -3.1, "Molière": 5.5}, "of_the_methods_but_Hartree–Fock": {"spread_in_%_of_r²SCAN's_distance": 0.7, "against_ZBL": "all stop the atoms farther apart"}}, {"energy_eV": 1000, "distance_Å": {"r²SCAN": 0.543, "LDA": 0.542, "PBE0": 0.543, "ωB97M-V": 0.544, "Hartree–Fock": 0.544, "MP2": 0.544, "CCSD(T)": 0.544, "ZBL": 0.539, "Kr–C": 0.543, "Molière": 0.584}, "formulas'_errors_in_%_of_r²SCAN's_distance": {"ZBL": -0.8, "Kr–C": 0.0, "Molière": 7.5}, "of_the_methods_but_Hartree–Fock": {"spread_in_%_of_r²SCAN's_distance": 0.3, "against_ZBL": "all stop the atoms farther apart"}}, {"energy_eV": 3000, "distance_Å": {"r²SCAN": 0.37, "LDA": 0.3694, "PBE0": 0.37, "ωB97M-V": 0.3702, "Hartree–Fock": 0.3706, "ZBL": 0.3644, "Kr–C": 0.3671, "Molière": 0.379}, "formulas'_errors_in_%_of_r²SCAN's_distance": {"ZBL": -1.5, "Kr–C": -0.8, "Molière": 2.4}, "of_the_methods_but_Hartree–Fock": {"spread_in_%_of_r²SCAN's_distance": 0.2, "against_ZBL": "all stop the atoms farther apart"}}]}, "momentum_transfer_cross_section": {"about": "The classical scattering integral of 1 − cos θ over the impact area, at that energy in the centre-of-mass frame, by our own quadrature. A calculated curve counts only where it's positive, so the pair's attraction is left out. The nuclear stopping is the energy that the moving atom loses to one at rest, integrated over the impact area, and so is that area times half its loss in a head-on collision. It's for the elements' mean masses, and leaves out electronic stopping.", "values": [{"energy_eV": 100, "area_Å²": {"r²SCAN": 4.51, "LDA": 4.43, "PBE0": 4.51, "ωB97M-V": 4.54, "Hartree–Fock": 4.66, "MP2": 4.54, "CCSD(T)": 4.56, "ZBL": 4.02, "Kr–C": 4.04, "Molière": 4.62}, "formulas'_errors_in_%_of_r²SCAN's_area": {"ZBL": -10.8, "Kr–C": -10.4, "Molière": 2.5}, "nuclear_stopping": {"Ar on Sr": {"energy_in_the_laboratory_eV": 146, "eV_Å²": {"r²SCAN": 282.0, "ZBL": 252.0}}, "Sr on Ar": {"energy_in_the_laboratory_eV": 319, "eV_Å²": {"r²SCAN": 619.0, "ZBL": 552.0}}}}, {"energy_eV": 300, "area_Å²": {"r²SCAN": 2.55, "LDA": 2.53, "PBE0": 2.55, "ωB97M-V": 2.57, "Hartree–Fock": 2.6, "MP2": 2.57, "CCSD(T)": 2.57, "ZBL": 2.33, "Kr–C": 2.36, "Molière": 2.78}, "formulas'_errors_in_%_of_r²SCAN's_area": {"ZBL": -8.8, "Kr–C": -7.7, "Molière": 8.8}, "nuclear_stopping": {"Ar on Sr": {"energy_in_the_laboratory_eV": 437, "eV_Å²": {"r²SCAN": 480.0, "ZBL": 438.0}}, "Sr on Ar": {"energy_in_the_laboratory_eV": 958, "eV_Å²": {"r²SCAN": 1050.0, "ZBL": 960.0}}}}, {"energy_eV": 1000, "area_Å²": {"r²SCAN": 1.21, "LDA": 1.2, "PBE0": 1.21, "ωB97M-V": 1.21, "Hartree–Fock": 1.22, "MP2": 1.21, "CCSD(T)": 1.21, "ZBL": 1.17, "Kr–C": 1.18, "Molière": 1.4}, "formulas'_errors_in_%_of_r²SCAN's_area": {"ZBL": -3.5, "Kr–C": -2.0, "Molière": 15.5}, "nuclear_stopping": {"Ar on Sr": {"energy_in_the_laboratory_eV": 1456, "eV_Å²": {"r²SCAN": 757.0, "ZBL": 731.0}}, "Sr on Ar": {"energy_in_the_laboratory_eV": 3193, "eV_Å²": {"r²SCAN": 1660.0, "ZBL": 1600.0}}}}, {"energy_eV": 3000, "area_Å²": {"r²SCAN": 0.578, "LDA": 0.576, "PBE0": 0.578, "ωB97M-V": 0.578, "Hartree–Fock": 0.58, "ZBL": 0.561, "Kr–C": 0.571, "Molière": 0.637}, "formulas'_errors_in_%_of_r²SCAN's_area": {"ZBL": -2.9, "Kr–C": -1.2, "Molière": 10.3}, "nuclear_stopping": {"Ar on Sr": {"energy_in_the_laboratory_eV": 4368, "eV_Å²": {"r²SCAN": 1090.0, "ZBL": 1050.0}}, "Sr on Ar": {"energy_in_the_laboratory_eV": 9580, "eV_Å²": {"r²SCAN": 2380.0, "ZBL": 2310.0}}}}]}, "electronic_states": {"about": "In r²SCAN. The screening is the energy as a share of the bare nuclei's repulsion. The spin is the excess of electrons with one spin over those with the other, or 2S. Where S² is well over S(S + 1), the determinant mixes several spin states, and its spin needn't be the true ground state's. Other methods' spins are given where their lowest configuration's differs. A dipole is positive if the second atom's end is. The next configuration's energy is over the lowest's, and is given only where one that was run lies within 1 eV. It has to differ in its numbers of σ, π, δ or φ electrons, or of doubly filled orbitals.", "values": [{"distance_Å": 0.25, "screening": 0.191, "electrons": "24 σ, 24 π, 8 δ", "spin": 0, "S²": 0.0, "highest_filled_level_eV": -3.83, "dipole_D": 1.65, "next_configuration_eV": 0.87, "starts_tried": 7}, {"distance_Å": 0.3, "screening": 0.15, "electrons": "24 σ, 24 π, 8 δ", "spin": 0, "S²": 0.0, "highest_filled_level_eV": -3.63, "dipole_D": 0.76, "next_configuration_eV": 0.63, "starts_tried": 8}, {"distance_Å": 0.35, "screening": 0.122, "electrons": "24 σ, 24 π, 8 δ", "spin": 0, "S²": 0.0, "highest_filled_level_eV": -3.41, "dipole_D": -0.02, "spin_in_other_methods": {"Hartree–Fock": 2}, "next_configuration_eV": 0.54, "starts_tried": 8}, {"distance_Å": 0.4, "screening": 0.1, "electrons": "24 σ, 24 π, 8 δ", "spin": 2, "S²": 2.0, "highest_filled_level_eV": -2.97, "dipole_D": 0.26, "starts_tried": 9}, {"distance_Å": 0.45, "screening": 0.0806, "electrons": "24 σ, 24 π, 8 δ", "spin": 0, "S²": 0.0, "highest_filled_level_eV": -5.58, "dipole_D": 0.11, "starts_tried": 7}, {"distance_Å": 0.5, "screening": 0.0652, "electrons": "24 σ, 24 π, 8 δ", "spin": 0, "S²": 0.0, "highest_filled_level_eV": -5.21, "dipole_D": 0.55, "starts_tried": 6}, {"distance_Å": 0.6, "screening": 0.0451, "electrons": "24 σ, 24 π, 8 δ", "spin": 0, "S²": 0.0, "highest_filled_level_eV": -5.36, "dipole_D": 1.31, "starts_tried": 5}, {"distance_Å": 0.7, "screening": 0.0332, "electrons": "24 σ, 24 π, 8 δ", "spin": 0, "S²": 0.0, "highest_filled_level_eV": -4.71, "dipole_D": 1.27, "starts_tried": 6}, {"distance_Å": 0.8, "screening": 0.0251, "electrons": "24 σ, 24 π, 8 δ", "spin": 0, "S²": 0.0, "highest_filled_level_eV": -3.13, "dipole_D": 0.94, "starts_tried": 13}, {"distance_Å": 0.9, "screening": 0.019, "electrons": "24 σ, 24 π, 8 δ", "spin": 0, "S²": 0.0, "highest_filled_level_eV": -2.04, "dipole_D": 0.75, "spin_in_other_methods": {"Hartree–Fock": 2}, "next_configuration_eV": 0.35, "starts_tried": 18}, {"distance_Å": 1.0, "screening": 0.0142, "electrons": "25 σ, 25 π, 6 δ", "spin": 4, "S²": 6.0, "highest_filled_level_eV": -2.99, "dipole_D": 0.95, "spin_in_other_methods": {"LDA": 2}, "next_configuration_eV": 0.32, "starts_tried": 24}, {"distance_Å": 1.1, "screening": 0.0108, "electrons": "25 σ, 25 π, 6 δ", "spin": 4, "S²": 6.0, "highest_filled_level_eV": -2.7, "dipole_D": 0.9, "spin_in_other_methods": {"LDA": 2, "PBE0": 2, "ωB97M-V": 2, "MP2": 2, "CCSD(T)": 2}, "next_configuration_eV": 0.06, "starts_tried": 25}, {"distance_Å": 1.2, "screening": 0.00838, "electrons": "27 σ, 24 π, 5 δ", "spin": 2, "S²": 2.03, "highest_filled_level_eV": -3.15, "dipole_D": -0.62, "next_configuration_eV": 0.13, "starts_tried": 22}, {"distance_Å": 1.3, "screening": 0.0065, "electrons": "28 σ, 24 π, 4 δ", "spin": 0, "S²": 0.0, "highest_filled_level_eV": -3.25, "dipole_D": -0.86, "next_configuration_eV": 0.49, "starts_tried": 15}, {"distance_Å": 1.4, "screening": 0.005, "electrons": "28 σ, 24 π, 4 δ", "spin": 0, "S²": 0.0, "highest_filled_level_eV": -3.26, "dipole_D": -0.21, "starts_tried": 12}, {"distance_Å": 1.5, "screening": 0.00385, "electrons": "28 σ, 24 π, 4 δ", "spin": 0, "S²": 0.0, "highest_filled_level_eV": -3.15, "dipole_D": 0.08, "starts_tried": 12}, {"distance_Å": 1.6, "screening": 0.00295, "electrons": "28 σ, 24 π, 4 δ", "spin": 0, "S²": 0.0, "highest_filled_level_eV": -3.1, "dipole_D": 0.06, "starts_tried": 12}, {"distance_Å": 1.8, "screening": 0.0017, "electrons": "28 σ, 24 π, 4 δ", "spin": 0, "S²": 0.0, "highest_filled_level_eV": -3.07, "dipole_D": -0.59, "starts_tried": 12}, {"distance_Å": 2.0, "screening": 0.00095, "electrons": "28 σ, 24 π, 4 δ", "spin": 0, "S²": 0.0, "highest_filled_level_eV": -3.09, "dipole_D": -1.46, "starts_tried": 12}, {"distance_Å": 2.2, "screening": 0.000527, "electrons": "28 σ, 24 π, 4 δ", "spin": 0, "S²": 0.0, "highest_filled_level_eV": -3.11, "dipole_D": -2.17, "starts_tried": 12}, {"distance_Å": 2.4, "screening": 0.000298, "electrons": "28 σ, 24 π, 4 δ", "spin": 0, "S²": 0.0, "highest_filled_level_eV": -3.14, "dipole_D": -2.62, "starts_tried": 12}, {"distance_Å": 2.6, "screening": 0.000179, "electrons": "28 σ, 24 π, 4 δ", "spin": 0, "S²": 0.0, "highest_filled_level_eV": -3.17, "dipole_D": -2.79, "starts_tried": 12}, {"distance_Å": 2.8, "screening": 0.000116, "electrons": "28 σ, 24 π, 4 δ", "spin": 0, "S²": 0.0, "highest_filled_level_eV": -3.22, "dipole_D": -2.73, "starts_tried": 12}, {"distance_Å": 3.0, "screening": 8.2e-05, "electrons": "28 σ, 24 π, 4 δ", "spin": 0, "S²": 0.0, "highest_filled_level_eV": -3.27, "dipole_D": -2.51, "starts_tried": 12}, {"distance_Å": 3.25, "screening": 5.71e-05, "electrons": "28 σ, 24 π, 4 δ", "spin": 0, "S²": 0.0, "highest_filled_level_eV": -3.34, "dipole_D": -2.1, "starts_tried": 12}, {"distance_Å": 3.5, "screening": 4.07e-05, "electrons": "28 σ, 24 π, 4 δ", "spin": 0, "S²": 0.0, "highest_filled_level_eV": -3.4, "dipole_D": -1.65, "starts_tried": 12}, {"distance_Å": 3.75, "screening": 2.83e-05, "electrons": "28 σ, 24 π, 4 δ", "spin": 0, "S²": 0.0, "highest_filled_level_eV": -3.45, "dipole_D": -1.22, "starts_tried": 12}, {"distance_Å": 4.0, "screening": 1.86e-05, "electrons": "28 σ, 24 π, 4 δ", "spin": 0, "S²": 0.0, "highest_filled_level_eV": -3.49, "dipole_D": -0.85, "starts_tried": 12}]}, "convergence_with_the_basis": [{"distance_Å": 0.35, "r²SCAN_eV": {"double_zeta": 3454.9, "triple_zeta": 3427.2, "quadruple_zeta": 3424.9}, "triple_over_quadruple_in_%": 0.1}, {"distance_Å": 0.8, "r²SCAN_eV": {"double_zeta": 313.6, "triple_zeta": 309.6, "quadruple_zeta": 308.9}, "triple_over_quadruple_in_%": 0.2}, {"distance_Å": 1.5, "r²SCAN_eV": {"double_zeta": 25.62, "triple_zeta": 25.25, "quadruple_zeta": 25.17}, "triple_over_quadruple_in_%": 0.3}, {"distance_Å": 2.2, "r²SCAN_eV": {"double_zeta": 2.414, "triple_zeta": 2.36, "quadruple_zeta": 2.349}, "triple_over_quadruple_in_%": 0.5}], "against_VASP": {"about": "How close VASP's PAW files can come. These are other runs than those above: r²SCAN without spin and with Fermi smearing of 0.3 eV, for the pair and its atoms, so that both codes treat spin and occupations alike. The values are free energies. VASP had its PBE-made files, a cubic box of 11 Å and the stated cutoff. Its error is against PySCF with all electrons, and includes those of its frozen cores, its overlapping spheres, its cutoff and its box, and that of PySCF's basis. The box's reached 3.5% in tests with Cs, at 3 eV. VASP's error is given as a percentage only where the all-electron repulsion is over 3 eV. A null is a run that didn't converge or finish, as VASP's may not where its spheres overlap far.", "values": [{"distance_Å": 0.9, "all_electrons_eV": 208.0, "VASP_eV": {"Ar and Sr_sv at 400 eV": 187.5, "Ar_GW and Sr_sv_GW at 900 eV": 206.0}, "error_in_%": {"Ar and Sr_sv at 400 eV": -9.8, "Ar_GW and Sr_sv_GW at 900 eV": -0.9}}, {"distance_Å": 1.0, "all_electrons_eV": 140.5, "VASP_eV": {"Ar and Sr_sv at 400 eV": 134.2, "Ar_GW and Sr_sv_GW at 900 eV": 142.4}, "error_in_%": {"Ar and Sr_sv at 400 eV": -4.5, "Ar_GW and Sr_sv_GW at 900 eV": 1.3}}, {"distance_Å": 1.1, "all_electrons_eV": 96.56, "VASP_eV": {"Ar and Sr_sv at 400 eV": 97.3, "Ar_GW and Sr_sv_GW at 900 eV": 99.53}, "error_in_%": {"Ar and Sr_sv at 400 eV": 0.8, "Ar_GW and Sr_sv_GW at 900 eV": 3.1}}, {"distance_Å": 1.2, "all_electrons_eV": 68.66, "VASP_eV": {"Ar and Sr_sv at 400 eV": 71.64, "Ar_GW and Sr_sv_GW at 900 eV": 71.02}, "error_in_%": {"Ar and Sr_sv at 400 eV": 4.3, "Ar_GW and Sr_sv_GW at 900 eV": 3.4}}, {"distance_Å": 1.3, "all_electrons_eV": 49.13, "VASP_eV": {"Ar and Sr_sv at 400 eV": 52.4, "Ar_GW and Sr_sv_GW at 900 eV": 50.82}, "error_in_%": {"Ar and Sr_sv at 400 eV": 6.7, "Ar_GW and Sr_sv_GW at 900 eV": 3.4}}, {"distance_Å": 1.4, "all_electrons_eV": 35.13, "VASP_eV": {"Ar and Sr_sv at 400 eV": 37.67, "Ar_GW and Sr_sv_GW at 900 eV": 36.11}, "error_in_%": {"Ar and Sr_sv at 400 eV": 7.2, "Ar_GW and Sr_sv_GW at 900 eV": 2.8}}, {"distance_Å": 1.5, "all_electrons_eV": 25.24, "VASP_eV": {"Ar and Sr_sv at 400 eV": 26.86, "Ar_GW and Sr_sv_GW at 900 eV": 25.66}, "error_in_%": {"Ar and Sr_sv at 400 eV": 6.4, "Ar_GW and Sr_sv_GW at 900 eV": 1.7}}, {"distance_Å": 1.6, "all_electrons_eV": 18.14, "VASP_eV": {"Ar and Sr_sv at 400 eV": 19.09, "Ar_GW and Sr_sv_GW at 900 eV": 18.25}, "error_in_%": {"Ar and Sr_sv at 400 eV": 5.2, "Ar_GW and Sr_sv_GW at 900 eV": 0.6}}, {"distance_Å": 1.8, "all_electrons_eV": 9.269, "VASP_eV": {"Ar and Sr_sv at 400 eV": 9.583, "Ar_GW and Sr_sv_GW at 900 eV": 9.245}, "error_in_%": {"Ar and Sr_sv at 400 eV": 3.4, "Ar_GW and Sr_sv_GW at 900 eV": -0.3}}, {"distance_Å": 2.0, "all_electrons_eV": 4.656, "VASP_eV": {"Ar and Sr_sv at 400 eV": 4.762, "Ar_GW and Sr_sv_GW at 900 eV": 4.641}, "error_in_%": {"Ar and Sr_sv at 400 eV": 2.3, "Ar_GW and Sr_sv_GW at 900 eV": -0.3}}, {"distance_Å": 2.2, "all_electrons_eV": 2.332, "VASP_eV": {"Ar and Sr_sv at 400 eV": 2.36, "Ar_GW and Sr_sv_GW at 900 eV": 2.314}}]}, "notes_on_the_results": {"doubts": ["At 1.1 Å a coupled-cluster amplitude is over 0.25, so one determinant describes the pair poorly, and MP2 and CCSD(T) are less sure there."]}, "run_times": ["a free atom's levels in PySCF, in r²SCAN and then Hartree–Fock, to choose its frozen core, 2 runs (1 atoms): 3 s each on 16 vCPUs (AMD EPYC).", "all-electron runs of a free atom in PySCF: a search of its configurations in r²SCAN, and then LDA, PBE0, ωB97M-V, Hartree–Fock, MP2 and CCSD(T), 2 runs (1 atoms): 6 to 43 s each on 16 vCPUs (AMD EPYC, Intel Xeon).", "all-electron runs of the pair at each distance in PySCF: a search of its configurations in r²SCAN, and then LDA, PBE0, ωB97M-V, Hartree–Fock, MP2 and CCSD(T) (2 atoms): 2,336 s on 32 vCPUs (Intel Xeon).", "a search of the pair's configurations, in all-electron Hartree–Fock in PySCF (2 atoms): 812 s on 16 vCPUs (Intel Xeon).", "all-electron r²SCAN single points without spin in PySCF, of the pair and its atoms (2 atoms): 64 s on 16 vCPUs (AMD EPYC)."]}